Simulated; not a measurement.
{"formula": "Ba2ZnGa2", "space_group": "C2/m", "property": "plasma frequency and Fermi velocity", "method": {"name": "r²SCAN", "program": "The DFT code and BoltzTraP2 26.3.1", "known_error": "In our tests on 28 metals, its plasma frequencies missed the measured ones by 13% in the median and were mostly too high, most of all in the magnets Fe and FeSn, at 1.7 and 2.6 times the measured."}, "notes": ["BoltzTraP2 interpolated the bands from 1667 irreducible k-points. The sums over the Fermi surface are at 300 K, without spin–orbit coupling. The plasma frequency is Drude's, unscreened. All electrons are taken to have one mean free path λ, which isn't calculated. Correlations that make electrons heavier are left out."], "structure": {"cell": {"a": 11.198, "b": 5.164, "c": 11.252, "beta": 115.15}, "sites": [["Ba", "4i", 0.0908, 0, 0.3742], ["Ba", "4i", 0.3152, 0, 0.8339], ["Zn", "4i", 0.3611, 0, 0.1451], ["Ga", "4i", 0.0914, 0, 0.957], ["Ga", "4i", 0.4028, 0, 0.3937]], "relaxed_in": "r²SCAN", "starting_structure": "a calculated one from the Alexandria database"}, "values": {"plasma_frequency_eV": 2.29, "rms_fermi_velocity_1e5_m_per_s": 2.9, "resistivity_times_mean_free_path_1e-16_ohm_m2": 30.0, "lowest_plasma_frequency_eV": 2.16, "highest_plasma_frequency_eV": 2.51, "resistivity_times_mean_free_path_along_best_axis_1e-16_ohm_m2": 25.9, "resistivity_times_mean_free_path_along_worst_axis_1e-16_ohm_m2": 33.7}, "ground_state": {"method": "r²SCAN", "program": "dft", "energy_above_hull_meV_per_atom": 50, "magnetic_order": "none"}, "notes_on_the_results": {"notes": ["The plasma frequency is 2.51 eV at 16° from a, 2.19 along b and 2.16 at 16° from the normal to the ab plane, with a root mean square of 2.29. On their own k-mesh, these sums have 0.70 states per eV and atom at the Fermi level.", "The resistivity times λ is 25.9 × 10⁻¹⁶ Ω m² at 10° from a, 31.5 along b and 33.7 at 10° from the normal to the ab plane, with a harmonic mean of 30.0."]}, "run_times": {"this_property": ["r²SCAN single point with band energies, 8 runs (10 atoms, 192 k-points): from 15 s (bands at 82 k-points) to 27 s (bands at 833 k-points) on 16 vCPUs (AMD EPYC), summing to 2.8 min.", "BoltzTraP2, band interpolation and Boltzmann transport, 4 runs (10 atoms): from 2 s (5 bands, 82 irreducible k-points) to 11 s (6 bands, 1,667 irreducible k-points) on 4 vCPUs (AMD EPYC), summing to 18 s.", "Together these used 46 vCPU-minutes."]}}